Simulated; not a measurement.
{"formula": "CeCu2Si2", "space_group": "I4/mmm", "property": "relaxed structure and ground state", "method": {"name": "r²SCAN", "program": "VASP 6.6.1", "in_general": "The crystal is relaxed with density functional theory in VASP, a plane-wave PAW code, using r²SCAN, a meta-GGA functional, with spin. DFT starts from a learned potential's guess (PET-MAD or PET-OMat) where that lies near the starting structure, and from the starting structure too where the guess goes far. A few collinear magnetic orders are tried wherever a moment survives, and the relaxation keeps the starting symmetry unless such an order lowers it. All this is at 0 K, for perfectly ordered crystals, without zero-point energy, spin–orbit coupling, a Hubbard U or long-range dispersion forces. VASP gives the energies, forces and stresses, and our own optimiser moves the atoms and the cell, with the stress corrected for the finite cutoff."}, "notes": ["r²SCAN leaves the 4f electron of trivalent Ce at the Fermi level, which can make an insulator a metal. A partly filled 4f shell has several states in r²SCAN, and a calculation can end in one that is up to 0.1 eV per atom above the lowest."], "caution": "Some of these results are doubtful; see the notes after them.", "structure": {"cell": {"a": 4.066, "c": 9.924}, "sites": [["Ce", "2a", 0, 0, 0], ["Cu", "4d", 0, 0.5, 0.25], ["Si", "4e", 0, 0, 0.3788]], "relaxed_in": "r²SCAN", "starting_structure": "a measured one from the Crystallography Open Database", "before_relaxation": {"space_group": "I4/mmm", "cell": {"a": 4.092, "c": 9.91}, "sites": [["Ce", "2a", 0, 0, 0], ["Cu", "4d", 0, 0.5, 0.25], ["Si", "4e", 0, 0, 0.3794]]}}, "values": {"volume_Å3_per_atom": 16.4, "density_g_per_cm3": 6.55, "formation_energy_eV_per_atom": -0.616, "cohesive_energy_eV_per_atom": 4.84, "band_gap_eV": 0.0, "magnetic_order": "antiferromagnetic", "net_spin_moment_μB_per_formula_unit": 0.0, "largest_atomic_spin_moment_μB": 0.8}, "measured": ["Measured at 198 K: a = 4.092 Å and c = 9.910 Å (Cao et al., Crystal Growth & Design, 2011; COD 4500157). The relaxed volume is 1.1% smaller. In the measured cell, the relaxed fractional coordinates put every atom within 0.01 Å of its measured place."], "notes_on_the_results": {"notes": ["Relaxed CeCu₂Si₂: space group I4/mmm, 5 atoms in the primitive cell, 16.40 Å³ per atom, 6.55 g/cm³", "Neighbours: Ce has 8 Si at 3.12 Å and 8 Cu at 3.21 Å. Cu has 4 Si at 2.40 Å, 4 Cu at 2.87 Å and 4 Ce at 3.21 Å. Si has 4 Cu at 2.40 Å, 1 Si at 2.41 Å and 4 Ce at 3.12 Å.", "Formation energy: −0.616 eV per atom, from fcc Ce (space group Fm-3m), fcc Cu (space group Fm-3m) and Si (space group Fd-3m).", "Magnetism: undecided, since the states that were compared may fill their orbitals differently. The results here are for the one that ends lowest, which is antiferromagnetic, with no net moment. Spins are opposed in half of the Ce–Ce pairs at 4.07 Å and in 2/3 at 5.74 Å. The spins form alternating (101) layers, 3.8 Å apart. The moments within atomic spheres, whose radii are about 0.4 of each atom's shortest bond and so grow with it, are Ce ±0.80 μB.", "This is the lowest state found from six collinear starts. On the structure relaxed from parallel spins, rougher runs with fewer k-points give the states these energies in meV per Ce, by the share of Ce–Ce pairs that are opposed: half at 4.08 Å and 3/4 at 5.67 Å, −41; all at 4.08 Å and half at 5.67 Å, −31; none at 4.08 Å and all at 5.67 Å, −24; this order (half at 4.08 Å and half at 5.67 Å), −6.8; parallel (0.6 μB on Ce), 0. With each relaxed and with the full k-points, this state lies 120 meV per Ce below parallel spins. The order that is lowest in the list ends 61 meV per Ce above this one. The list leaves out the state without moments, which lies at +3.4.", "This order ends lower than in the list, after a relaxation that strains the crystal by up to 1.7%.", "In our runs on such 4f spins, the parallel order and the best opposed one mostly lie within a few meV, so a difference this large probably comes from another filling of the 4f orbitals. It isn't counted as a coupling of the spins, and the order is in doubt.", "Band gap (r²SCAN): none, so it is a metal. The density of states at the Fermi level, averaged over about 0.1 eV, is 0.40 per eV per atom."], "on_the_method": {"caveats": ["In our runs on such 4f spins, the parallel order and the best opposed one mostly lie within a few meV, so a difference this large probably comes from another filling of the 4f orbitals. It isn't counted as a coupling of the spins, and the order is in doubt."]}}, "run_times": {"this_calculation": ["VASP, r²SCAN single point, 7 runs: from 49 s (5 atoms, 288 k-points, light settings) to 18 min (10 atoms, 144 k-points, spin-polarised, light settings) on 4 vCPUs (Intel Xeon), summing to 42 min.", "VASP, r²SCAN single point, 5 runs (spin-polarised): from 4.7 min (10 atoms, 144 k-points, light settings) to 57 min (10 atoms, 288 k-points) on 16 vCPUs, summing to 2.1 h.", "The learned potential PET-OMat, finite-difference Hessian to precondition DFT's relaxation, 6 runs: from 8 s (10 atoms) to 10 s (20 atoms) on 4 vCPUs (Intel Xeon), summing to 54 s.", "VASP, r²SCAN relaxation, 3 runs (spin-polarised, 3 steps): from 5.7 min (5 atoms, 243 k-points) to 16 min (10 atoms, 120 k-points) on 16 vCPUs, summing to 31 min.", "VASP, r²SCAN relaxation, 3 runs (spin-polarised): from 16 min (10 atoms, 288 k-points, 5 steps) to 47 min (10 atoms, 288 k-points, 3 steps) on 32 vCPUs (AMD EPYC), summing to 84 min.", "VASP, r²SCAN single point with band energies, 2 runs (10 atoms, 288 k-points, bands at 232 k-points, spin-polarised): 23 to 49 min each on 16 vCPUs.", "Together these used 109 vCPU-hours."]}}